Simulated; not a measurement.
{"formula": "NH4BC4N4", "space_group": "I4_1/a", "property": "Bader charges", "method": {"name": "r²SCAN+rVV10, with Bader's analysis of the density", "program": "our DFT code", "known_error": "In our tests on over 100 crystals, our DFT code's and VASP's mean charges of an element differed by 0.01 e in the median, and by about 0.3 e at most, in perchlorates, where our DFT code's match a calculation with all the electrons."}, "notes": ["Sites are numbered by element in the order of the structure's list, and are given only where an element's atoms differ by 0.05 e or more.", "A Bader charge is not an oxidation state: in a salt it's usually smaller, and in an alloy it also counts how the atoms share the space.", "Our own script averages the atoms' charges, and gives any maximum of the density on a bond between two like atoms of a non-metal or metalloid to those atoms.", "The remaining notes are on the crystal's structure and ground state.", "In a crystal of molecules, the gap in r²SCAN+rVV10 was typically 35 to 45% narrower than by G₀W₀ in our tests."], "structure": {"origin_choice": 2, "cell": {"a": 6.969, "c": 14.326}, "sites": [["C", "16f", 0.1113, 0.1006, 0.1884], ["H", "16f", 0.0776, 0.1592, 0.5829], ["B", "4a", 0, 0.25, 0.125], ["N", "4b", 0, 0.25, 0.625], ["N", "16f", 0.1923, 0.4917, 0.7655]], "relaxed_in": "r²SCAN+rVV10", "starting_structure": "a measured one from the Crystallography Open Database"}, "values": {"mean_charges_e": {"C": 0.6, "H": 0.5, "B": 2.13, "N": -1.31}, "charges_of_unlike_sites_e": {"N1": -1.16, "N2": -1.35}, "mean_basin_volumes_Å3": {"C": 11.3, "H": 2.7, "B": 1.9, "N": 20.5}}, "ground_state": {"method": "r²SCAN+rVV10", "program": "our DFT code", "energy_above_hull_meV_per_atom": 377, "magnetic_order": "none"}, "notes_on_the_results": {"notes": ["The basins leave out 7% of the cell, where the density is under 0.001 electrons per bohr³.", "The remaining notes are on the crystal's structure and ground state.", "Its volume ends 7% smaller than in the measured structure from which it began. The calculation leaves out thermal and zero-point expansion."]}, "run_times": {"this_property": ["Our DFT code, r²SCAN+rVV10 single point with Bader charges (28 atoms, 128 k-points): 43 s on 16 vCPUs (Intel Xeon)."]}}